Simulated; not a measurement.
{"formula": "La9Co2In3", "space_group": "P-3m1", "property": "orbital make-up of the electronic states", "method": {"name": "r²SCAN, with Löwdin's projections of the states", "program": "our DFT code", "known_error": "In our tests on 61 crystals, our DFT code and VASP agreed within 0.05 eV on a centre and 1 point on a share nine times in ten, but another choice of orbitals often changes a share by 10 to 60% of itself, and typically moves a centre by 0.1 eV, or by 0.3 for an early metal's d and 0.7 for a metal's p."}, "notes": ["Our DFT code projects the states on free atoms' orbitals, made orthogonal by Löwdin's method, and our own script averages over energy, so counts and shares are approximate.", "A shell's centre is the mean energy of the middle 80% of its filled states, over all its element's atoms, and its marks are the means around their 10% and 90% points. Its count includes its share of the bonds, so a formally empty shell has one too.", "Energies are from the Fermi level, and states are counted down to −12 eV, or −17 for La 5d, In 5s and In 5p. A shell may have gaps between its marks, so its centre is a mean and needn't be a level. Weight in a distant band can pull a mark far out, and the centre too.", "Densities of states are of both spins, and are converged to about 5%, except beside narrow peaks and in dips. Those at the Fermi level are averaged over about 0.1 eV, so beside a steep edge they take in its tail.", "The rest of the states lies in shells that aren't named, such as most elements' outer s, or in no orbital, as between the atoms. Most metals' empty p shells aren't projected on, so their neighbours' counts and shares take in part of that weight.", "The d shell of La is wide enough to take in part of the neighbours' states, so its weight in the filled states and at the Fermi level can be too high.", "The f shell of La is empty in the free atom, so its count is mixed in from other states, and its weight in the filled states and at the Fermi level depends much on the projection.", "These states are calculated without spin–orbit coupling, which would split In 5p.", "The remaining notes are on the crystal's structure and ground state.", "r²SCAN puts the magnetic metals Cr, Fe and Co too low in energy beside many of their compounds, so one that has been made can seem unstable, most of all where that element is among its competing phases."], "values": {"filled_shells": {"La 5d": {"electrons_per_atom": 2.2, "centre_eV": -1.51, "lower_mark_eV": -3.6, "upper_mark_eV": -0.3}, "La 4f": {"electrons_per_atom": 0.2, "centre_eV": -1.32, "lower_mark_eV": -2.7, "upper_mark_eV": -0.2}, "Co 3d": {"electrons_per_atom": 7.9, "centre_eV": -2.41, "lower_mark_eV": -2.8, "upper_mark_eV": -1.6}, "In 5s": {"electrons_per_atom": 1.3, "centre_eV": -4.93, "lower_mark_eV": -5.3, "upper_mark_eV": -4.3}, "In 5p": {"electrons_per_atom": 2.4, "centre_eV": -0.93, "lower_mark_eV": -1.8, "upper_mark_eV": -0.2}}, "states_at_the_fermi_level_per_eV_per_atom": 0.84, "mean_states_per_eV_per_atom_in_ranges_from_the_fermi_level": {"−1.5 to 0 eV": 1.0, "−0.3 to 0 eV": 0.92, "0 to 0.3 eV": 0.91, "0 to 1.5 eV": 1.21}, "shares_at_the_fermi_level_percent": {"La 5d": 63, "In 5p": 15, "La 4f": 8, "Co 3d": 5, "the rest": 9}, "states_at_the_fermi_level_per_eV_per_atom_of_its_element": {"La 5d": 0.82, "La 4f": 0.1, "Co 3d": 0.29, "In 5s": 0.009, "In 5p": 0.58}}, "structure": {"cell": {"a": 7.433, "c": 9.137}, "sites": [["La", "3e", 0.5, 0, 0], ["La", "6i", 0.1653, 0.8347, 0.3326], ["Co", "2d", "1/3", "2/3", 0.1703], ["In", "1a", 0, 0, 0], ["In", "2d", "1/3", "2/3", 0.6594]], "relaxed_in": "r²SCAN", "starting_structure": "a calculated one from the Alexandria database"}, "ground_state": {"method": "r²SCAN", "program": "our DFT code", "energy_above_hull_meV_per_atom": 29, "magnetic_order": "none"}, "notes_on_the_results": {"notes": ["Within 1.5 eV of the Fermi level the density of states, per eV and atom and averaged over about 0.1 eV, is highest (1.60) at +0.90 eV. Within 1.5 eV of the Fermi level it is lowest (0.82) at −1.20 eV."]}, "run_times": {"this_property": ["Our DFT code, r²SCAN single point with density of states (14 atoms, 144 k-points, 800-point k-mesh for the density of states): 39 s on 16 vCPUs (AMD EPYC)."]}}